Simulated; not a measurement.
{"material": "amorphous Mo₇₄Al₂₆", "family": "amorphous metals", "design": {"base": "Mo", "second": "Al", "second_percent": 26, "third": null, "third_percent": 0, "fourth": null, "fourth_percent": 0}, "nominal_atomic_percent": {"Al": 26.0, "Mo": 74.0}, "method": "One cell of this glass, which learned potentials quenched from the melt and DFT then relaxed. One cell's values scatter about the glass's. So fast a quench leaves more disorder than a real glass has, and the composition may really crystallise or unmix. VASP then calculated the cells in r²SCAN at one k-point, without spin. A cell counts as relaxed if no force is over 0.15 eV/Å. For the moduli, our DFT code relaxed the atoms of this cell further, to a tolerance of 0.01 eV/Å, in r²SCAN at one k-point, at VASP's volume and with spin treated as in VASP. No atom moved by more than 0.05 Å. Our DFT code then relaxed the atoms again under each of six strains, at ±1%. A cell gives no moduli if an atom then moves by over 0.15 Å. One k-point is coarse for a metal, so a finer mesh could move the moduli either way. The moduli are Voigt's averages, an upper bound. Neighbours are counted within the mean of their solid-angle shells, and their means are over the atoms. The mean bond length averages each kind of bond's median. The formation energy is from the elements' crystals and molecules, whose runs had their own cutoff and k-meshes, with no correction.", "check_against_measurements": {"summary": "Against measurements on amorphous metals, this method's mean error, and its root-mean-square error in a change, were: density 3% high and 9% (31 cases); Young's modulus 9% low and 17% (58 cases, and 2 with no value). Over amorphous materials of all sorts, they were 1% high and 2% for 50 bond lengths, and 1% high and 13% for 53 coordination numbers. No formation energy or thermal conductivity was compared. Magnetisations were compared almost only for alloys rich in Fe, Co and Ni. The spins start parallel, so a dilute alloy can keep a moment here and really be no ferromagnet, as Co₄₅Y₅₅ did, with 0.12 T. Moduli for which DFT relaxed the atoms under strain, as here, weren't compared with measurements. In those that were, a learned potential proposed how the atoms shift, which relaxes them less fully, and so gives stiffer values. So this record's method is probably further below measured moduli, on average, than that comparison shows.", "properties": {"density": {"bar": "missed, with an error in a change of 9%, against a bar of 5.5% and 80% for predicting no change", "least_change_taken_as_resolved": "10%"}, "Young's modulus": {"bar": "unchecked", "least_change_taken_as_resolved": "22%"}}}, "atoms_in_the_cell": {"Al": 26, "Mo": 74}, "density_g_per_cm3": 8.24, "youngs_modulus_gpa": 129.556, "mean_coordination": 12.58, "mean_bond_length_angstrom": 2.838, "formation_energy_ev_per_atom": 0.102, "bulk_modulus_gpa": 202.106, "shear_modulus_gpa": 46.497, "failures": [], "structure_from_the_learned_potential": {"cubic_cell_side_angstrom": 11.641, "positions_angstrom": {"Al": [[0.331, 6.371, 3.608], [0.135, 9.029, 7.58], [11.59, 11.106, 5.772], [5.206, 6.422, 7.703], [8.874, 7.336, 10.865], [10.457, 4.657, 2.109], [6.377, 6.652, 10.607], [0.1, 10.536, 10.102], [3.74, 6.745, 9.859], [1.531, 1.221, 1.922], [2.037, 4.74, 5.122], [5.747, 2.951, 3.362], [7.139, 1.023, 4.63], [9.059, 9.684, 2.647], [1.724, 0.842, 10.94], [6.637, 10.091, 3.729], [4.574, 9.215, 11.15], [11.017, 1.438, 9.895], [10.844, 3.96, 9.415], [6.674, 5.361, 3.257], [6.513, 1.548, 0.846], [8.936, 2.544, 8.519], [3.021, 4.632, 0.159], [3.064, 9.441, 7.187], [2.287, 2.467, 6.707], [10.477, 5.448, 11.34]], "Mo": [[2.059, 7.002, 7.646], [11.559, 7.97, 10.979], [0.798, 1.733, 4.628], [4.836, 4.74, 5.304], [3.723, 5.104, 2.894], [7.095, 8.161, 1.345], [0.685, 4.568, 7.387], [9.552, 9.775, 0.161], [2.976, 0.107, 5.926], [9.387, 4.888, 7.145], [9.634, 9.182, 9.215], [10.548, 8.561, 4.554], [1.423, 8.899, 5.025], [4.41, 1.854, 8.294], [7.73, 3.569, 5.409], [4.803, 0.376, 3.463], [5.448, 11.157, 6.74], [1.352, 0.296, 8.075], [9.344, 5.806, 4.334], [1.816, 10.223, 0.811], [5.328, 7.522, 3.713], [6.775, 2.446, 9.963], [3.224, 2.334, 4.089], [5.932, 11.53, 9.896], [10.635, 6.577, 8.754], [8.764, 10.598, 5.317], [8.087, 5.552, 1.079], [3.481, 4.54, 7.664], [4.161, 2.161, 10.812], [9.686, 1.494, 5.185], [6.548, 4.007, 7.707], [5.089, 2.231, 5.918], [0.485, 3.172, 0.153], [1.831, 2.963, 9.332], [0.91, 6.049, 1.154], [6.731, 10.62, 0.997], [7.955, 7.816, 4.011], [7.674, 10.115, 7.935], [9.154, 7.964, 6.635], [3.829, 2.49, 1.596], [7.253, 1.102, 7.393], [7.71, 7.047, 8.384], [9.257, 2.86, 0.021], [10.928, 0.333, 0.661], [4.014, 11.628, 0.684], [8.37, 3.167, 2.834], [11.2, 11.214, 3.165], [5.958, 4.103, 0.788], [4.978, 4.459, 9.837], [4.141, 9.654, 4.727], [6.241, 8.615, 6.183], [3.643, 7.044, 5.6], [8.222, 4.795, 9.968], [8.581, 0.549, 2.294], [10.91, 3.908, 4.754], [4.912, 6.527, 1.073], [4.487, 9.411, 2.074], [5.219, 8.876, 8.665], [2.609, 7.656, 0.405], [11.23, 2.191, 7.279], [3.468, 11.183, 9.24], [11.53, 6.568, 6.132], [7.048, 6.126, 5.853], [10.759, 2.168, 2.536], [0.223, 8.821, 2.154], [9.998, 11.478, 7.908], [2.127, 8.803, 9.65], [1.362, 3.861, 2.601], [7.176, 9.237, 10.36], [2.226, 10.894, 3.435], [2.622, 7.811, 2.97], [9.927, 7.255, 1.776], [8.478, 0.326, 10.429], [1.263, 5.662, 10.025]]}}, "structure_relaxed_by_dft": {"cubic_cell_side_angstrom": 11.628, "positions_angstrom": {"Al": [[0.296, 6.375, 3.582], [0.064, 8.979, 7.478], [0.041, 10.99, 5.699], [5.331, 6.406, 7.766], [8.865, 7.371, 10.879], [10.429, 4.646, 2.107], [6.351, 6.757, 10.59], [0.114, 10.558, 10.064], [3.725, 6.721, 9.808], [1.561, 1.198, 1.971], [2.092, 4.987, 5.156], [5.758, 2.875, 3.377], [7.145, 0.936, 4.593], [9.023, 9.683, 2.661], [1.723, 0.918, 10.983], [6.651, 10.095, 3.746], [4.556, 9.197, 11.096], [11.027, 1.483, 9.837], [10.788, 3.987, 9.437], [6.67, 5.272, 3.284], [6.502, 1.584, 0.873], [8.909, 2.532, 8.549], [3.059, 4.626, 0.158], [2.892, 9.473, 7.202], [2.243, 2.57, 6.648], [10.428, 5.463, 11.349]], "Mo": [[2.079, 6.981, 7.536], [11.541, 7.974, 11.052], [0.773, 1.68, 4.624], [4.874, 4.685, 5.34], [3.774, 4.984, 2.882], [7.1, 8.19, 1.324], [0.749, 4.683, 7.495], [9.548, 9.833, 0.184], [2.915, 0.144, 5.929], [9.409, 4.874, 7.174], [9.621, 9.223, 9.169], [10.501, 8.523, 4.527], [1.446, 8.724, 5.002], [4.34, 1.89, 8.294], [7.769, 3.496, 5.399], [4.745, 0.347, 3.443], [5.247, 11.108, 6.977], [1.31, 0.422, 8.03], [9.317, 5.73, 4.318], [1.821, 10.209, 0.723], [5.372, 7.492, 3.675], [6.745, 2.458, 9.962], [3.189, 2.397, 4.123], [5.878, 11.548, 9.946], [10.633, 6.628, 8.806], [8.899, 10.556, 5.37], [8.044, 5.605, 1.099], [3.56, 4.534, 7.647], [4.174, 2.152, 10.821], [9.736, 1.399, 5.096], [6.577, 3.955, 7.693], [5.114, 2.147, 5.938], [0.467, 3.182, 0.185], [1.753, 2.921, 9.266], [0.923, 6.008, 1.141], [6.757, 10.647, 1.014], [7.926, 7.791, 3.957], [7.624, 10.181, 7.876], [9.096, 7.898, 6.57], [3.822, 2.497, 1.618], [7.242, 1.06, 7.418], [7.749, 7.107, 8.397], [9.18, 2.882, 0.045], [10.936, 0.385, 0.583], [4.034, 11.609, 0.725], [8.363, 3.162, 2.825], [11.245, 11.129, 3.069], [5.879, 4.109, 0.852], [5.064, 4.477, 9.844], [4.195, 9.667, 4.774], [6.29, 8.585, 6.14], [3.838, 7.117, 5.707], [8.189, 4.808, 9.96], [8.672, 0.556, 2.11], [11.009, 3.944, 4.791], [4.94, 6.556, 1.128], [4.499, 9.413, 2.083], [5.121, 8.925, 8.561], [2.607, 7.645, 0.413], [11.148, 2.322, 7.177], [3.286, 11.144, 9.334], [11.381, 6.547, 6.099], [7.066, 6.031, 5.857], [10.725, 2.125, 2.513], [0.315, 8.769, 2.111], [10.072, 11.477, 7.876], [2.046, 8.714, 9.657], [1.325, 3.863, 2.664], [7.187, 9.294, 10.327], [2.204, 10.786, 3.448], [2.691, 7.713, 3.036], [9.923, 7.258, 1.787], [8.531, 0.296, 10.38], [1.24, 5.615, 10.046]]}}, "run_times": ["tight r²SCAN relaxation in our DFT code, 4 runs (100 atoms): 24 to 64 s each on 16 vCPUs (AMD EPYC).", "r²SCAN relaxations in our DFT code at a strain of each sign, 24 runs (100 atoms): 50 to 221 s each on 16 vCPUs (AMD EPYC, Intel Xeon)."]}